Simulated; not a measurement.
{"material": "amorphous Fe₆₈B₂₅Sc₇", "nominal_atomic_percent": {"B": 25.0, "Fe": 68.0, "Sc": 7.0}, "how_its_cells_were_made": "The learned potential PET-OMat-S 1.0 cooled 4 melts of about 100 atoms (starting temperature 2400 to 2600 K) at 67 to 72 K/ps, with its pressure corrected to DFT's, to 45% of their starting temperature, and then to 300 K in a few ps. VASP, in r²SCAN at one k-point, with collinear spin from a ferromagnetic start, then relaxed each glass's atoms and volume at 0 K. So fast a quench leaves more disorder than a real glass has, and the composition may really crystallise or unmix.", "cell": "Number 3 of 4. One cell's values scatter about the glass's.", "atoms_in_the_cell": {"B": 25, "Fe": 68, "Sc": 7}, "structure": {"method": "A learned potential's quench, relaxed in r²SCAN by VASP.", "cubic_cell_side_angstrom": 10.283, "positions_angstrom": {"B": [[0.57, 9.47, 5.51], [5.47, 4.37, 7.9], [2.83, 0.96, 8.23], [7.85, 3.53, 6.06], [5.57, 4.11, 2.61], [8.92, 1.85, 8.94], [8.8, 2.59, 4.7], [7.23, 7.16, 2.68], [1.13, 0.31, 0.71], [9.97, 8.02, 2.01], [6.95, 8.92, 6.98], [1.93, 5.15, 0.81], [1.82, 6.72, 4.66], [4.07, 0.66, 2.99], [8.4, 6.55, 5.79], [4.79, 2.09, 0.25], [1.35, 3.54, 10.21], [4.08, 4.85, 8.75], [5.14, 9.03, 0.61], [10.04, 0.16, 6.7], [0.56, 5.46, 4.41], [2.08, 3.04, 5.95], [8.19, 1.23, 1.13], [7.49, 7.57, 9.75], [10.1, 4.66, 3.01]], "Fe": [[8.34, 7.6, 7.81], [5.7, 0.64, 1.41], [5.04, 8.43, 6.05], [0.67, 8.77, 7.54], [3.75, 1.84, 6.41], [0.01, 1.97, 0.48], [8.26, 0.29, 7.62], [1.64, 0.87, 6.28], [2.33, 8.51, 5.54], [0.14, 6.49, 8.36], [3.42, 9.38, 7.49], [6.45, 9.19, 9.05], [2.02, 5.14, 8.93], [3.37, 10.08, 1.25], [0.91, 4.67, 6.6], [4.58, 2.58, 8.59], [8.99, 4.67, 4.83], [5.49, 1.52, 4.21], [2.52, 1.66, 10.24], [1.4, 8.79, 1.44], [0.55, 1.01, 8.53], [4.44, 0.19, 9.43], [0.64, 6.87, 0.29], [2.01, 2.88, 8.05], [0.13, 6.87, 5.96], [5.64, 0.46, 7.2], [7.0, 3.46, 4.08], [2.44, 4.75, 4.52], [1.21, 6.21, 2.49], [6.9, 7.38, 4.82], [5.75, 3.04, 6.37], [3.56, 4.99, 2.35], [4.14, 2.58, 2.09], [2.0, 9.48, 9.4], [3.38, 3.82, 0.15], [7.62, 0.9, 3.19], [0.58, 8.35, 3.81], [8.71, 5.09, 7.2], [6.9, 9.87, 5.17], [9.66, 0.02, 2.0], [6.69, 2.64, 1.78], [7.79, 4.98, 2.26], [10.05, 4.67, 0.89], [9.23, 2.72, 2.59], [7.37, 3.24, 8.13], [8.56, 6.98, 1.11], [6.08, 7.2, 0.87], [5.66, 6.02, 3.28], [7.46, 1.6, 5.81], [8.36, 8.85, 3.32], [0.59, 3.03, 4.48], [10.0, 3.78, 8.8], [7.36, 9.28, 1.14], [8.88, 8.71, 5.76], [4.66, 3.99, 4.45], [2.51, 6.82, 7.27], [4.08, 6.44, 5.18], [1.58, 3.41, 2.16], [3.62, 4.49, 6.75], [6.45, 5.25, 5.92], [9.7, 2.45, 6.75], [9.5, 0.64, 4.72], [3.02, 2.33, 4.2], [8.25, 3.21, 0.17], [3.91, 10.2, 4.95], [9.15, 6.66, 3.6], [6.8, 1.37, 9.64], [8.29, 5.63, 9.51]], "Sc": [[9.41, 9.36, 9.81], [1.57, 0.53, 3.29], [3.22, 7.82, 3.02], [5.86, 4.56, 0.14], [3.41, 7.18, 10.26], [5.64, 6.78, 8.06], [5.66, 9.02, 3.12]]}}, "density": {"method": "The volume that VASP's r²SCAN gave after the learned potential's quench.", "known_error": "Against 31 measured amorphous metals it was 3% high on average, and its root-mean-square error in a change was 9%.", "g_per_cm3": 6.69}}